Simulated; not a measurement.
{"property": "XPS core-level shifts at a defect", "host": "bixbyite Y₂O₃", "formula": "Y2O3", "space_group": "Ia-3", "defect": "Si on a site of Y next to an interstitial H", "symbol": "Si_Y–H_i(0)", "charge": 0, "series": ["Core-level shifts of Si in bixbyite Y₂O₃", "Core-level shifts of the host's atoms around a guest on a site of Y next to an interstitial H in bixbyite Y₂O₃"], "method": "Every value is calculated by DFT, and not measured, in the plane-wave PAW program VASP 6.6.1. The cell has 160 sites, on a lattice from r²SCAN in our DFT code, with one mean-value k-point, a cutoff of 410 eV and the PAW files H, O, Si_GW and Y_sv. The start is the lowest state of this charge in an earlier search of many sites, shapes and spins, in r²SCAN and HSE06. Its relaxation is in the meta-GGA r²SCAN, as a closed shell. That state's bonds, charges and core levels are used to choose at most three atoms, within 5.5 Å of the defect. On that structure, r²SCAN, the screened hybrid HSE06 and the GGA PBEsol give each one's binding energy as the difference of two total energies (ΔSCF), without and with a whole core hole. Its electron leaves the cell, the valence electrons relax, and the atoms and the other core electrons are held. The hole has no spin, and there is no spin–orbit coupling. Such an energy holds a constant of the PAW file, so only its shift is given, from a reference in the same supercell. Our own code aligns each cell with the perfect one by its far atoms' core levels, and takes out the potential of a charged defect's images, as Kumagai and Oba's point charges (Phys. Rev. B 89, 195205) in the crystal's calculated static permittivity. Bader charges are from critic2, with the smooth valence density summed in the whole density's basins, so they can differ from all-electron ones. The warm-ups start from neutral atoms' density, which in a charged cell draws a harmless warning from VASP's mixer (BRMIX).", "definitions": "A positive shift is to a higher binding energy. It's that between two peaks of one sample, with one Fermi level, in the limit of few defects. A defect that moves the Fermi level also moves all the peaks together, which isn't counted. A charged defect's own potential is counted, with no screening by free carriers or by a nearby defect of the other sign. The initial-state part is from the Kohn–Sham core level in the ground state, and the screening part is the rest, which is negative where the electrons screen the hole better than at the reference. The final state is the one that an SCF with a closed shell reached, and there are no satellites, widths or intensities. Few atoms lie beside a dilute defect, so a shift doesn't show that its peak could be seen. A small v is a vacancy.", "lab_check": "This method missed its lab check, whose mark was a mean miss of 25%. On 36 shifts of a host's atom with one or two known bonds changed, r²SCAN's mean miss was 0.63 eV, or 56% of the measured shifts' mean size (59% in HSE06 and 52% in PBEsol). Of the 34 that were measured at 0.3 eV or more, it gave 33 the right sign and 1 almost no shift, but it gave the smaller shift of Si–H in silicon the wrong sign. All are lines of O, C, Si, Ge or As, so no metal's line was checked, and none was measured at a lone defect in a bulk crystal. They are of the same bond at a surface, at an interface or in a film, where its strain, screening and charge differ. Our shift was too large in 13 of the 14 where our defect was charged (mostly O–H), and too small in 15 of the 22 where it was neutral. On 6 shifts between two forms of a guest, mostly in heavily doped or implanted samples, r²SCAN's mean miss was 2.55 eV (89%), with every sign right. Most of that miss is from two shifts in SiO₂ between forms of opposite charge, which it made about 2.5 times too large.", "known_error": "In our tests in r²SCAN, a cell about twice as large moved 35 shifts at 16 charged defects by a mean 0.02 eV (1.5% of their mean size) and at most 0.08, and 12 shifts at 6 neutral ones by a mean 0.04 eV (6%) and at most 0.15, at a deep defect in silicon. A cutoff of 600 eV with harder PAW files for the light elements moved 20 shifts by a mean 0.01 eV (0.7%). Like atoms' core levels in the perfect cells differ by up to 0.04 eV, and mostly by under 0.01, so a shift of under 0.1 eV means little. Searching 61 defects again, with three times the random moves, found a lower state at 7 of their 183 stable charges (4%).", "notes": ["H has no core level.", "In our tests on a few gas molecules, the frozen core of this PAW file for Si made Si 2p shifts about 10% larger than all-electron ΔSCF's in PySCF with bonds to F or Cl, and about 20% with bonds to O."], "lines": [{"line": "Si 2p", "atom": "Si1", "which": "the defect's own Si", "neighbours_in_r²SCAN": "1 H at 1.45 Å and 3 O at 1.68 Å", "Bader_charge_in_r²SCAN_e": 3.03, "against": "the line of Si_Y(+1) in the same crystal", "shift_eV": {"r²SCAN": -0.8, "HSE06": -0.8, "PBEsol": -0.76}, "agreement_between_methods": "The three methods agree on the sign. They span 0.04 eV, or 5% of their mean size.", "parts_in_r²SCAN_eV": {"initial_state": -0.74, "screening": -0.06}, "alignment_and_images_included_in_r²SCAN_eV": -0.23, "reference_sites_in_r²SCAN": [{"neighbours": "4 O at 1.69 Å", "Bader_charge_e": 3.16}]}, {"line": "O 1s", "atom": "O4", "which": "the O whose bonds the defect changes most, or one of several such, which is on or near a site of its own, 1.7 Å from the nearest part of the defect", "neighbours_in_r²SCAN": "1 Si at 1.68 Å and 3 Y at 2.40 to 2.55 Å", "Bader_charge_in_r²SCAN_e": -1.59, "against": "the line of O in the perfect crystal", "shift_eV": {"r²SCAN": 1.36, "HSE06": 1.36, "PBEsol": 1.23}, "agreement_between_methods": "The three methods agree on the sign. They span 0.13 eV, or 10% of their mean size.", "parts_in_r²SCAN_eV": {"initial_state": 0.96, "screening": 0.4}, "alignment_and_images_included_in_r²SCAN_eV": 0.0, "reference_sites_in_r²SCAN": [{"neighbours": "4 Y at 2.25 to 2.33 Å", "Bader_charge_e": -1.47}]}, {"line": "O 1s", "atom": "O6", "which": "of the O at and around the defect, the one with the largest negative initial-state shift, which is on or near a site of its own, 2.5 Å from the nearest part of the defect", "neighbours_in_r²SCAN": "3 Y at 2.12 to 2.20 Å", "Bader_charge_in_r²SCAN_e": -1.41, "against": "the line of O in the perfect crystal", "shift_eV": {"r²SCAN": -0.67, "HSE06": -0.69, "PBEsol": -0.63}, "agreement_between_methods": "The three methods agree on the sign. They span 0.06 eV, or 9% of their mean size.", "parts_in_r²SCAN_eV": {"initial_state": -0.66, "screening": -0.01}, "alignment_and_images_included_in_r²SCAN_eV": 0.0, "reference_sites_in_r²SCAN": [{"neighbours": "4 Y at 2.25 to 2.33 Å", "Bader_charge_e": -1.47}]}], "structure_in_r²SCAN": {"shape": "One Si lies 0.47 Å from a 6-fold site of Y, with 1 H at 1.45 Å and 3 O at 1.68 Å. One H lies between the sites, with 1 Si at 1.45 Å and 6 O at 2.47 to 2.54 Å. Those two atoms are 1.45 Å apart. The site of Y that holds Si is of kind 1 of 2, which has 6 O at 2.28 Å in the perfect crystal.", "largest_force_eV_per_Å": 0.02, "triplet_above_the_closed_shell_at_this_structure_and_k_point_eV": 4.6, "nearest_and_most_shifted_atoms": {"columns": "atom, x, y and z (Å from the defect's middle), Bader charge (e), and initial-state shift (eV; O 1s, Si 2p and Y 3d) from its own site in the perfect crystal, or for one of the defect's own atoms from its reference", "rows": ["Si1 0.419 0.419 -0.419 +3.03 -0.74", "H2 -0.419 -0.419 0.419 -0.67 –", "O3 -0.571 1.406 -1.348 -1.59 +0.96", "O4 1.407 1.347 0.571 -1.59 +0.96", "O5 1.347 -0.571 -1.406 -1.59 +0.96", "O6 1.474 -1.627 1.447 -1.41 -0.66", "O7 -1.627 -1.447 -1.474 -1.41 -0.66", "O8 -1.447 1.474 1.627 -1.41 -0.66", "Y9 0.143 -2.533 2.867 +2.20 -0.21", "Y10 -2.867 0.143 2.534 +2.20 -0.21", "Y11 -2.533 -2.867 -0.143 +2.20 -0.21", "O12 -1.247 -0.918 3.675 -1.47 -0.08", "O13 -0.918 -3.675 1.247 -1.47 -0.08", "O14 -3.675 -1.247 0.918 -1.47 -0.07", "Y15 2.424 0.049 2.502 +2.20 +0.22", "Y16 -2.502 2.424 -0.048 +2.20 +0.22", "Y17 2.793 3.148 -0.187 +2.20 +0.24", "Y18 0.187 2.794 -3.147 +2.20 +0.24"]}, "references": {"Si_Y(+1)": "One Si lies 0.36 Å from a 6-fold site of Y, with 4 O at 1.69 Å. The site of Y that holds Si is of kind 2 of 2, which has 6 O at 2.25 to 2.33 Å in the perfect crystal."}, "primitive_cell_Å": ["5.3045 5.3045 5.3045", "5.3045 -5.3045 -5.3045", "-5.3045 5.3045 -5.3045"], "supercell_matrix": [[-1, 1, 0], [0, -1, 1], [1, 2, 1]], "nearest_image_Å": 15}, "run_times": ["r²SCAN relaxation in VASP, with core levels and a triplet's single point, 2 runs (160 to 161 atoms): 1,591 to 1,719 s each on 16 vCPUs (AMD EPYC, Intel Xeon).", "r²SCAN relaxation of the perfect cell in VASP, with core levels and Bader charges (160 atoms): 566 s on 16 vCPUs (AMD EPYC).", "r²SCAN single point in VASP, and its Bader charges in critic2, 3 runs (160 to 161 atoms): 617 to 779 s each on 16 vCPUs (AMD EPYC).", "r²SCAN single points without a core hole and with each, in VASP, from a semilocal warm-up, 3 runs (160 to 161 atoms): 598 to 1,731 s each on 16 vCPUs (AMD EPYC, Intel Xeon).", "HSE06 single point without a core hole, in VASP, from a semilocal warm-up, 3 runs (160 to 161 atoms): 2,909 to 4,170 s each on 16 vCPUs (AMD EPYC).", "HSE06 single point with a core hole, in VASP, from a semilocal warm-up, 5 runs (160 to 161 atoms): 3,109 to 4,084 s each on 16 vCPUs (AMD EPYC, Intel Xeon).", "PBEsol single points without a core hole and with each, in VASP, from a semilocal warm-up, 3 runs (160 to 161 atoms): 494 to 959 s each on 16 vCPUs (AMD EPYC, Intel Xeon).", "PBEsol single point without a core hole, in VASP, from a semilocal warm-up (160 atoms): 256 s on 16 vCPUs (AMD EPYC)."]}